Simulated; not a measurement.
{"formula": "Fr2NaEuCl6", "space_group": "Fm-3m", "property": "magnetic ground state among collinear orders", "method": {"name": "r²SCAN+rVV10", "program": "dft", "known_error": "On compounds whose moments are Eu's in our tests, it told rightly whether a magnet has a net moment or is an antiferromagnet in 40 of 65, gave a net moment to 25 of the 51 antiferromagnets, and gave moments to all 6 that have no magnetic order."}, "notes": ["The moments are spins alone, and a site's is that within a sphere whose radius is about 0.4 of its atom's shortest bond.", "The values with spin–orbit coupling rest on a further run, with no atom moved and the spins started along c. All the others leave it out.", "Nearly all the compounds of Fr from which the hull is built are copies of like elements' compounds, so a missing competing phase is likelier than usual.", "r²SCAN puts Eu's filled 4f levels too high, which narrows the gap of a compound of divalent Eu or closes it, and its volume can be 5% too small. It also binds trivalent Eu too weakly, by about 0.6 eV for each Eu atom beyond its usual error, in our test against measurement.", "Beside the open 4f shell of trivalent Ce, Eu or Yb, the gap in r²SCAN+rVV10 usually opens at the 4f levels, and was 4 to 8 times too narrow in our tests on five oxides."], "caution": "Some of these results are doubtful; see the notes after them.", "values": {"magnetic_order": "ferromagnetic", "kind_of_order_is_decided_in_this_method": false, "net_moment_μB_per_formula_unit": 6.0, "magnetisation_T": 0.22, "site_moments_μB": {"Eu": 6.11, "Cl": -0.03}, "with_spin_orbit": {"sizes_of_spin_moments_μB": {"Eu": 6.08}, "net_spin_moment_μB_per_formula_unit": 5.98}, "without_it_on_the_same_k_points": {"sizes_of_spin_moments_μB": {"Eu": 6.11}, "net_spin_moment_μB_per_formula_unit": 6.0}, "list_of_orders_from_another_structure_or_filling": [{"order": "spins opposed in 1/3 of the Eu–Eu pairs at 7.59 Å", "energy_meV_per_magnetic_atom": -0.1}, {"order": "parallel spins", "energy_meV_per_magnetic_atom": 0}, {"order": "spins opposed in all of the Eu–Eu pairs at 7.59 Å", "energy_meV_per_magnetic_atom": 0.0}]}, "structure": {"cell": {"a": 10.779}, "sites": [["Fr", "8c", 0.25, 0.25, 0.25], ["Na", "4a", 0, 0, 0], ["Eu", "4b", 0.5, 0.5, 0.5], ["Cl", "24e", 0.2521, 0, 0]], "relaxed_in": "r²SCAN+rVV10", "starting_structure": "a guess, made by putting other elements into another crystal's structure, with its cell estimated from like compounds, by learned potentials and a fit to DFT's volumes"}, "ground_state": {"method": "r²SCAN+rVV10", "program": "dft", "energy_above_hull_meV_per_atom": 0}, "notes_on_the_results": {"notes": ["By their coarse meshes of k-points, the list's energies can be several meV off.", "The runs in the list of orders had another structure, spin state or filling of the orbitals than the ground state, so their energies don't measure the coupling of its spins.", "Its Eu has a moment of about 6 μB, which marks it as trivalent, or nearly so. The real trivalent ion has no moment in its ground state, since its orbital moment, which is left out here, cancels its spin. r²SCAN+rVV10 also puts its one empty majority-spin 4f level at or just above the Fermi level, which closes any real gap or makes it far too narrow.", "The magnetic order is undecided, since the lowest states are too close to rank with confidence. One of them has opposed spins and no net moment, and the values are for another. The spins lie 7.6 Å or more apart and hardly couple, so they would be paramagnetic at all but the lowest temperatures.", "This is the lowest state found from ten collinear starts. The list's distances and energies, per Eu, are from rougher runs with fewer k-points, on one structure close to the final one. With the two compared states relaxed and with the full k-points, the best other state lies within 0.1 meV per Eu of it. In the rougher runs, an opposed order at 0.0 meV per Eu has a gap in r²SCAN+rVV10 that is 0.13 eV wider than parallel spins'.", "Parallel spins gain 237 meV per Eu on leaving the crystal's symmetry, under which the electrons share a degenerate level's orbitals equally. That comes from filling some of those orbitals rather than others, together with the distortion, and mostly from the filling if the atoms hardly move.", "Spin–orbit coupling, which the search of orders leaves out, splits an f shell's levels by itself, so the real crystal may gain nothing by distorting.", "A distortion to a lower symmetry strains the crystal by up to 0.8% and shifts atoms by up to 0.01 Å, which is averaged out in the structure that is given."]}}